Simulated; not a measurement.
{"formula": "KCu3S2", "space_group": "C2/m", "property": "relaxed structure and ground state", "method": {"name": "PBE+D3", "program": "dft", "in_general": "The crystal is relaxed with density functional theory in a plane-wave PAW code, using PBE+D3, with spin. That is PBE, a GGA functional, with the D3(BJ) correction for dispersion forces. DFT starts from a learned potential's guess (PET-MAD or PET-OMat) where that lies near the starting structure, and from the starting structure too where the guess goes far. A few collinear magnetic orders are tried wherever a moment survives, and the relaxation keeps the starting symmetry unless such an order lowers it. All this is at 0 K, for perfectly ordered crystals, without zero-point energy, spin–orbit coupling or a Hubbard U."}, "values": {"volume_Å3_per_atom": 17.11, "density_g_per_cm3": 4.75, "formation_energy_eV_per_atom": -0.475, "band_gap_eV": 0.52, "least_direct_gap_eV": 0.59, "magnetic_order": "none"}, "structure": {"cell": {"a": 14.38, "b": 3.831, "c": 8.109, "beta": 113.15}, "sites": [["K", "4i", 0.1362, 0, 0.0445], ["Cu", "4i", 0.062, 0, 0.4078], ["Cu", "4i", 0.3105, 0, 0.5782], ["Cu", "4i", 0.407, 0, 0.3585], ["S", "4i", 0.1938, 0, 0.6939], ["S", "4i", 0.4781, 0, 0.7684]], "relaxed_in": "PBE+D3", "starting_structure": "a measured one from the Crystallography Open Database", "before_relaxation": {"space_group": "C2/m", "cell": {"a": 14.773, "b": 3.946, "c": 8.182, "beta": 113.5}, "sites": [["K", "4i", 0.1346, 0, 0.0433], ["Cu", "4i", 0.0606, 0, 0.4021], ["Cu", "4i", 0.3116, 0, 0.5735], ["Cu", "4i", 0.4036, 0, 0.3564], ["S", "4i", 0.1953, 0, 0.6847], ["S", "4i", 0.4796, 0, 0.7605]]}}, "measured": ["Measured at an unlisted temperature: a = 14.773 Å, b = 3.946 Å, c = 8.182 Å and β = 113.50° (Zeitschrift für Naturforschung B 32, 11, 1977; COD 7221193). The relaxed volume is 6.1% smaller. In the measured cell, the relaxed fractional coordinates put every atom within 0.09 Å of its measured place."], "notes_on_the_results": {"notes": ["Relaxed KCu₃S₂: space group C2/m, 12 atoms in the primitive cell, 17.11 Å³ per atom, 4.75 g/cm³", "Neighbours: K has 7 S (2 at 3.14, 2 at 3.17 and 3 at 3.26 Å). Cu1 has 3 S (2 at 2.32 and 1 at 2.35 Å) and 7 Cu at 2.61 to 2.85 Å. Cu2 has 2 S at 2.22 and 2.29 Å (119° apart) and 5 Cu (2 at 2.56, 2 at 2.62 and 1 at 2.65 Å) [2 more S at 2.90 Å]. Cu3 has 3 S (1 at 2.26 and 2 at 2.34 Å) and 6 Cu at 2.61 to 2.85 Å [1 more S at 3.07 Å]. S1 has 4 Cu (1 at 2.22, 2 at 2.34 and 1 at 2.35 Å) and 3 K (2 at 3.17 and 1 at 3.26 Å). S2 has 4 Cu (1 at 2.26, 1 at 2.29 and 2 at 2.32 Å) and 4 K (2 at 3.14 and 2 at 3.26 Å) [SCu₄K₄ square antiprism]. The shortest K–Cu distance is 3.43 Å and K–K 3.69 Å.", "Formation energy: −0.475 eV per atom, from bcc K (space group Im-3m), fcc Cu (space group Fm-3m) and orthorhombic S₈ (space group Fddd).", "Magnetism: no moments survive from a start with parallel spins.", "Band gap (PBE+D3): 0.52 eV, indirect, from the zone-boundary point k = (1, 0, −0.5) to Γ. The least direct gap is 0.59 eV, at Γ. Here k is in the reciprocal axes of the conventional cell."]}, "run_times": {"this_calculation": ["PBE+D3 single point, 3 runs (12 atoms): from 11 s (48 k-points, spin-polarised) to 25 s (288 k-points) on 4 vCPUs (AMD EPYC), summing to 50 s.", "PBE+D3 relaxation (12 atoms, 96 k-points, 6 steps): 12 s on 16 vCPUs (Intel Xeon).", "PBE+D3 single point with band energies (12 atoms, 108 k-points, bands at 183 k-points): 9 s on 16 vCPUs (AMD EPYC).", "PBE+D3 single point with band energies (12 atoms, 108 k-points, bands at 21 k-points): 15 s on 4 vCPUs (Intel Xeon).", "s-dftd3, D3 dispersion energies at several volumes (12 atoms): 1 s on 4 vCPUs (Intel Xeon).", "Together these used 10 vCPU-minutes."]}}